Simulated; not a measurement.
{"formula": "Ti4Nb2Bi", "space_group": "C2", "property": "electric field gradients and quadrupole couplings", "method": {"name": "r²SCAN", "program": "dft", "known_error": "In our tests on 74 crystals, 83 quadrupole couplings of various elements lay typically 10% from the measured ones, and within 25% four times in five, though small ones can be far off."}, "notes": ["The gradients are for atoms at rest. Vzz is the tensor's principal value of largest size. A coupling is the size of eQVzz/h, for the isotope's tabulated quadrupole moment Q (Stone, IAEA, INDC(NDS)-0833, 2021, and for Bi arXiv:2503.19488). A site's number counts its element's sites in the structure's order. The gradients are calculated with harder PAW data than usual, which can change the gradients at elements other than Bi by about a tenth.", "Spin–orbit coupling is left out, which can move the gradients at and beside Bi. In our tests it moved some heavy elements' by next to nothing, and Bi's in Bi₂Se₃ by over half."], "caution": "Some of these results are doubtful; see the notes after them.", "values": {"sites": {"Ti1": {"Vzz_1e21_V_per_m2": -2.7, "asymmetry": 0.95, "isotope": "49Ti", "quadrupole_coupling_size_MHz": 16.1, "highest_NQR_line_MHz": 3.12}, "Ti2": {"Vzz_1e21_V_per_m2": -2.54, "asymmetry": 0.29, "isotope": "49Ti", "quadrupole_coupling_size_MHz": 15.2, "highest_NQR_line_MHz": 3.23}, "Ti3": {"Vzz_1e21_V_per_m2": -4.2, "asymmetry": 0.88, "isotope": "49Ti", "quadrupole_coupling_size_MHz": 25.1, "highest_NQR_line_MHz": 4.93}, "Ti4": {"Vzz_1e21_V_per_m2": -3.94, "asymmetry": 0.85, "isotope": "49Ti", "quadrupole_coupling_size_MHz": 23.5, "highest_NQR_line_MHz": 4.65}, "Nb1": {"Vzz_1e21_V_per_m2": 8.93, "asymmetry": 0.97, "isotope": "93Nb", "quadrupole_coupling_size_MHz": 69.1, "highest_NQR_line_MHz": 10.6}, "Nb2": {"Vzz_1e21_V_per_m2": -9.24, "asymmetry": 0.8, "isotope": "93Nb", "quadrupole_coupling_size_MHz": 71.5, "highest_NQR_line_MHz": 11.3}, "Nb3": {"Vzz_1e21_V_per_m2": 5.31, "asymmetry": 0.17, "isotope": "93Nb", "quadrupole_coupling_size_MHz": 41.1, "highest_NQR_line_MHz": 6.83}, "Bi": {"Vzz_1e21_V_per_m2": -12.9, "asymmetry": 0.88, "Vzz_axis": "towards a neighbouring Ti", "isotope": "209Bi", "quadrupole_coupling_size_MHz": 131, "highest_NQR_line_MHz": 20.4}}}, "structure": {"cell": {"a": 13.087, "b": 7.693, "c": 5.24, "beta": 98.57}, "sites": [["Ti", "4c", 0.0624, 0, 0.2683], ["Ti", "4c", 0.093, 0.7623, 0.8091], ["Ti", "4c", 0.2065, 0.2726, 0.3071], ["Ti", "4c", 0.2184, 0.4381, 0.816], ["Nb", "2a", 0, 0.3371, 0], ["Nb", "2b", 0, 0.3258, 0.5], ["Nb", "4c", 0.1554, 0.0992, 0.7955], ["Bi", "4c", 0.1251, 0.6262, 0.3165]], "relaxed_in": "r²SCAN", "starting_structure": "a calculated one from the Alexandria database"}, "ground_state": {"method": "r²SCAN", "program": "dft", "energy_above_hull_meV_per_atom": 60, "magnetic_order": "none"}, "notes_on_the_results": {"notes": ["By Löwdin's projections, Bi's p orbital along the axis of Vzz holds 1.29 electrons, and the two across it 1.25 each on average. These counts move charge from anions to cations, so they compare only between sites with like neighbours, and to about 0.03 electron. In our tests an imbalance of under 0.2 electron followed the gradient poorly.", "At Ti1, Ti2, Ti3, Ti4, Nb1, Nb2 and Nb3, a coarser mesh of k-points may change the gradient by up to a quarter, or by 0.04 × 10²¹ V/m² where it is small.", "Where the asymmetry is near 1, Vzz's sign and axis say little."]}, "run_times": {"this_property": ["r²SCAN single point with electric field gradients, 2 runs (14 atoms, 800 eV cutoff): 52 s (384 k-points) and 6.3 min (800 k-points) on 16 vCPUs.", "r²SCAN single point (14 atoms, 384 k-points): 29 s on 16 vCPUs (AMD EPYC).", "Together these used 2.0 vCPU-hours."]}}